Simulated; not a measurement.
{"formula": "BaMgAg2In", "space_group": "I-4m2", "property": "plasma frequency and Fermi velocity", "method": {"name": "r²SCAN", "program": "The DFT code and BoltzTraP2 26.3.1", "known_error": "In our tests on 28 metals, its plasma frequencies missed the measured ones by 13% in the median and were mostly too high, most of all in the magnets Fe and FeSn, at 1.7 and 2.6 times the measured."}, "notes": ["BoltzTraP2 interpolated the bands from 153 irreducible k-points. The sums over the Fermi surface are at 300 K, without spin–orbit coupling. The plasma frequency is Drude's, unscreened. All electrons are taken to have one mean free path λ, which isn't calculated. Correlations that make electrons heavier are left out."], "structure": {"cell": {"a": 4.601, "c": 12.572}, "sites": [["Ba", "2a", 0, 0, 0], ["Mg", "2c", 0, 0.5, 0.25], ["Ag", "4e", 0, 0, 0.3857], ["In", "2d", 0, 0.5, 0.75]], "relaxed_in": "r²SCAN", "starting_structure": "a calculated one from the Alexandria database"}, "values": {"plasma_frequency_eV": 4.77, "rms_fermi_velocity_1e5_m_per_s": 6.64, "resistivity_times_mean_free_path_1e-16_ohm_m2": 15.5, "lowest_plasma_frequency_eV": 3.65, "highest_plasma_frequency_eV": 5.24, "resistivity_times_mean_free_path_along_best_axis_1e-16_ohm_m2": 13.0, "resistivity_times_mean_free_path_along_worst_axis_1e-16_ohm_m2": 25.9}, "ground_state": {"method": "r²SCAN", "program": "dft", "energy_above_hull_meV_per_atom": 77, "magnetic_order": "none"}, "notes_on_the_results": {"notes": ["The plasma frequency is 5.24 eV in the ab plane and 3.65 along c, with a root mean square of 4.77. On their own k-mesh, these sums have 0.53 states per eV and atom at the Fermi level.", "The resistivity times λ is 13.0 × 10⁻¹⁶ Ω m² in the ab plane and 25.9 along c, with a harmonic mean of 15.5."]}, "run_times": {"this_property": ["r²SCAN single point with band energies, 2 runs (5 atoms, 400 k-points): 15 s (bands at 65 k-points) and 21 s (bands at 153 k-points) on 4 vCPUs (AMD EPYC).", "r²SCAN single point with band energies (5 atoms, 400 k-points, bands at 320 k-points): 11 s on 16 vCPUs (AMD EPYC).", "BoltzTraP2, band interpolation and Boltzmann transport, 2 runs (5 atoms, 5 bands): 11 s (65 irreducible k-points) and 11 s (153 irreducible k-points) on 4 vCPUs (AMD EPYC).", "Together these used 6.8 vCPU-minutes."]}}